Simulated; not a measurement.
{"property": "formation energy and charge levels of a defect in a 2D semiconductor or insulator", "host": "monolayer WS₂ (2H)", "formula": "WS2", "defect": "Bi on a site of S", "symbol": "Bi_S", "series": ["Atoms on a site of S, in monolayer WS₂, with what is put in changing", "Monolayers with Bi on the site of an anion, with the host changing"], "method": "Plane-wave PAW DFT in our DFT code, on a free-standing monolayer that repeats only in its plane, with no symmetry and no vibrations. r²SCAN+rVV10 made 61 rough relaxations in a cell of 48 sites at one k-point, from different sites, remade bonds, random moves and net spins, and from the lowest neutral shapes among 120 relaxations in the learned potential PET-MAD and in another. r²SCAN+rVV10 relaxed the lowest few at each charge in the main cell of 108 sites at Γ, and HSE06, which has no dispersion here, relaxed the lowest few of those, and each charge's shape at the next. r²SCAN+rVV10 also tried HSE06's lowest. rev-vdW-DF2 relaxed only r²SCAN+rVV10's lowest, or failing that HSE06's. Each of these three functionals has its own lattice, which is held. Forces were brought under 0.025 eV/Å. The charges from −2 to +2 were tried. The screened hybrid is a single point on HSE06's structure. It is r²SCAN with a share of exact exchange that follows the sheet's calculated screening, from 7% at short range to 100% at long range. Spin–orbit coupling is only in the values that name it, which are single points with any moment along the normal. Each listed charge's lowest state in the main cell was tested by our DFT code's search for lower electronic states. A charged cell is corrected to a lone defect by our own form of the dielectric-slab correction (after Komsa and others, Phys. Rev. X 4, 031044), with r²SCAN+rVV10's static polarisabilities and the far atoms' potentials.", "lab_check_and_known_error": "This kind missed its lab check for levels, sites and ionisation energies, and passed it for the type of doping. The levels were measured by tunnelling in Mo and W dichalcogenides on substrates, while these sheets are free, and are themselves uncertain by 0.1 to 0.35 eV. With spin–orbit shifts added, HSE06's one-electron levels missed 21 measured depths by 0.30 eV on average (14% of the gap, against a mark of 10%), mostly by being shallower, and ordered 87% of clearly different pairs rightly. Its charge transition levels missed 12 by 0.29 eV (15%), the screened hybrid's by 0.27 (14%), and both ordered only 55% rightly. HSE06 had the measured type of doping in 24 of 26 cases, and the site, shape or spin in 10 of 14, some of them measured on thicker crystals, and two hosts' ionisation energies missed by 3% on average. Before doubtful measurements were set aside those were 25 of 29, 10 of 15 and, for three hosts, 6%. No formation energy was checked against a measurement. In r²SCAN+rVV10, and mostly in Mo and W dichalcogenides, a cell about twice as large moved formation energies and levels by 0.02 eV on average (under 1% of the mean energy or gap), though a shallow carrier's can move by 0.2. In that functional VASP repeated 49 formation energies to 0.02 eV on average (0.7% of their mean size), and 99 levels to under 0.01 eV (0.3% of the gap). In 59 cases from across this kind, a search with three times the starts found an HSE06 state that was over 0.1 eV lower (4% of a typical gap) at 10 of 195 charges, by up to 0.85 eV, though at none in a Mo or W dichalcogenide.", "definitions": "A defect counts as named while its guests stay near their sites and no other atom leaves its own by most of a bond. Other defects of the same atoms, such as swaps, weren't searched in full. Charge transition levels are thermodynamic, between the lowest shapes and spins found at each charge, and include the weakly screened energy of charging a sheet in vacuum. Of the band gaps, only the screened hybrid's and G₀W₀'s have that energy too, so a level just beyond another method's edge (a negative depth) can be inside a free sheet's gap. The screened hybrid's depths can be a few tenths of an eV too large, as its gap is mostly wider than G₀W₀'s and lacks spin–orbit coupling. A substrate or a dielectric would narrow the gap, and make donors and acceptors shallower. A carrier spreads over the cell if its mean weight on the outer half of the atoms is over 60% of that on all. A charge that is only such a carrier isn't counted, and a method that doesn't hold a charge has no value for its levels. A defect that is positive at mid-gap acts as a donor, and one that is negative as an acceptor, while a neutral one may still be a deep trap. There two charges are given where a level lies within 0.1 eV, and a neutral defect's spread carrier counts as given up. The screening length is 2π times the in-plane polarisability. One-electron levels are Kohn–Sham eigenvalues above that method's valence band, aligned by the far atoms with no charge correction. They're among the ten bands on either side of the last filled one, less those that spread over the cell. Without spin or spin–orbit coupling each holds two electrons. HSE06's solid reservoirs have r²SCAN+rVV10's cells, which are scaled to its own minimum unless they hold layers, chains or molecules. In a limit that is rich in one of the host's elements, the monolayer sets the other's, and no further compound is considered. A method in which the monolayer is unstable against its elements has no such limits. Heights count from the bent sheet, and nearest atoms are in Å from the defect's middle, with z along the normal. Moments are Hirshfeld's. A small v is a vacancy.", "notes": ["Bi_S(+1) ended with other moments in r²SCAN+rVV10 with spin–orbit coupling than it started with.", "In HSE06 the level to the charge +2 lies well inside the valence band, and isn't listed.", "At the charge -2, r²SCAN+rVV10 didn't hold a further electron at the defect.", "In HSE06 the charge +1 is stable over less than 0.15 eV, which is within the method's error."], "host_values": {"lattice_constants_Å": {"HSE06": [3.159], "r²SCAN+rVV10": [3.17], "rev-vdW-DF2": [3.173]}, "bonds_in_HSE06_Å": {"W–S": [2.4]}, "band_gap_eV": {"HSE06": 2.36, "screened hybrid": 2.93, "r²SCAN+rVV10": 1.97, "rev-vdW-DF2": 1.86, "r²SCAN+rVV10 with spin–orbit coupling": 1.71, "G₀W₀ from r²SCAN, on HSE06's structure": 2.7}, "valence_band_from_the_vacuum_eV": {"HSE06": -6.11, "screened hybrid": -6.43, "r²SCAN+rVV10": -5.95, "rev-vdW-DF2": -5.93, "r²SCAN+rVV10 with spin–orbit coupling": -5.72}, "static_screening_length_in_r²SCAN+rVV10_Å": 37.7, "formation_energy_eV_per_formula_unit": {"HSE06": -2.74, "r²SCAN+rVV10": -2.55, "rev-vdW-DF2": -2.49}}, "formation_energy_when_neutral_eV": {"from solid Bi (R-3m) and α-S": {"HSE06": 3.05, "r²SCAN+rVV10": 3.04, "rev-vdW-DF2": 2.91}, "on the two limits": "They are lower bounds, since a guest's own compounds with the host's elements may form first, which can raise them by several eV.", "W-rich, with Bi from solid Bi (R-3m)": {"HSE06": 1.68, "r²SCAN+rVV10": 1.76, "rev-vdW-DF2": 1.66}, "S-rich, with Bi from solid Bi (R-3m)": {"HSE06": 3.05, "r²SCAN+rVV10": 3.04, "rev-vdW-DF2": 2.91}}, "charge_with_the_Fermi_level_at_mid_gap": {"HSE06": "-1", "screened hybrid": "0 or -1", "r²SCAN+rVV10": "0 or -1", "rev-vdW-DF2": "0 or -1"}, "charges_stable_within_the_gap": {"HSE06": [1, 0, -1], "screened hybrid": [1, 0, -1]}, "charge_transition_levels": [{"transition": "(+1/0)", "from_the_vacuum_eV": {"HSE06": -6.07, "screened hybrid": -6.06, "r²SCAN+rVV10": -6.04, "rev-vdW-DF2": -6.08, "r²SCAN+rVV10 with spin–orbit coupling": -5.92}, "above_the_valence_band_eV": {"HSE06": 0.05, "screened hybrid": 0.37, "r²SCAN+rVV10": -0.09, "rev-vdW-DF2": -0.15, "r²SCAN+rVV10 with spin–orbit coupling": -0.19}, "below_the_conduction_band_eV": {"HSE06": 2.32, "screened hybrid": 2.56, "r²SCAN+rVV10": 2.07, "rev-vdW-DF2": 2.02, "r²SCAN+rVV10 with spin–orbit coupling": 1.91}}, {"transition": "(0/-1)", "from_the_vacuum_eV": {"HSE06": -5.05, "screened hybrid": -5.04, "r²SCAN+rVV10": -5.04, "rev-vdW-DF2": -5.09, "r²SCAN+rVV10 with spin–orbit coupling": -4.93}, "above_the_valence_band_eV": {"HSE06": 1.06, "screened hybrid": 1.39, "r²SCAN+rVV10": 0.91, "rev-vdW-DF2": 0.84, "r²SCAN+rVV10 with spin–orbit coupling": 0.79}, "below_the_conduction_band_eV": {"HSE06": 1.3, "screened hybrid": 1.54, "r²SCAN+rVV10": 1.06, "rev-vdW-DF2": 1.03, "r²SCAN+rVV10 with spin–orbit coupling": 0.92}}], "agreement_of_the_methods": "HSE06, r²SCAN+rVV10 and rev-vdW-DF2 agree on the sign of the formation energy from the elements, and span 0.14 eV, or 5% of the largest. HSE06, screened hybrid, r²SCAN+rVV10 and rev-vdW-DF2 agree on its charge at mid-gap, though a level lies close to there. From the vacuum, the 4 functionals' (+1/0) levels span 0.04 eV, or 2% of HSE06's gap. From the vacuum, the 4 functionals' (0/-1) levels span 0.05 eV, or 2% of HSE06's gap.", "states": [{"charge": 1, "method": "HSE06", "net_spin_μB": 2, "structure": "One Bi lies 0.74 Å outwards from a site of S, with 3 W at 2.94 Å.", "largest_moments_μB": ["Bi 0.57", "W 0.22", "W 0.22", "W 0.22"], "Bader_charges_e": ["Bi +0.48"], "one_electron_levels_in_the_gap_eV": {"HSE06": ["0.66 (×2): down, empty, 46% on W, 29% on S, 25% on Bi"], "r²SCAN+rVV10 with spin–orbit coupling": ["0.18 (×2): empty"]}, "charge_correction_eV": 0.84, "nearest_atoms": ["Bi 0.00 0.00 2.30", "W -1.57 0.91 -0.02", "W 0.00 -1.81 -0.02", "W 1.57 0.91 -0.02", "S 0.00 0.00 -1.56", "S -1.57 2.73 1.56", "S 3.15 -0.01 1.55", "S 1.57 2.73 1.55", "S -3.15 -0.01 1.56", "S -1.58 -2.73 1.56", "S 1.58 -2.73 1.55"], "next_states_found": [{"higher_by_eV": {"HSE06": 0.09}, "net_spin_μB": 0, "structure": "One Bi lies 0.74 Å outwards from a site of S, with 3 W at 2.92 (×2) and 2.94 Å. Its moments are opposed (a broken-symmetry state), so this isn't a true gap between multiplets."}]}, {"charge": 0, "method": "HSE06", "net_spin_μB": 1, "structure": "One Bi lies 0.66 Å outwards from a site of S, with 3 W at 2.85 and 2.89 (×2) Å.", "largest_moments_μB": ["Bi 0.27", "W 0.20", "W 0.20"], "Bader_charges_e": ["Bi +0.32"], "one_electron_levels_in_the_gap_eV": {"HSE06": ["0.13 (×2): up, filled, 56% on W, 29% on S, 15% on Bi", "0.21: down, filled, 52% on W, 29% on S, 19% on Bi", "0.90: down, empty, 47% on W, 29% on S, 25% on Bi"], "r²SCAN+rVV10 with spin–orbit coupling": ["0.01: filled", "0.16: filled", "0.43: empty"]}, "nearest_atoms": ["Bi 0.00 0.00 2.24", "W -0.08 -1.84 0.02", "W -1.63 0.86 0.02", "W 1.58 0.91 0.04", "S -0.02 -0.01 -1.49", "S -1.60 2.70 1.58", "S 1.53 -2.73 1.57", "S -3.22 -0.04 1.57", "S -1.65 -2.77 1.57", "S 1.58 2.75 1.58", "S 3.17 -0.01 1.58"]}, {"charge": -1, "method": "HSE06", "net_spin_μB": 0, "structure": "One Bi lies 0.59 Å outwards from a site of S, with 3 W at 2.83 Å.", "Bader_charges_e": ["Bi +0.16"], "one_electron_levels_in_the_gap_eV": {"HSE06": ["0.44 (×2): filled, 50% on W, 29% on S, 21% on Bi"], "r²SCAN+rVV10 with spin–orbit coupling": ["0.14 (×2): filled", "0.45 (×2): filled"]}, "charge_correction_eV": 0.77, "nearest_atoms": ["Bi 0.00 0.00 2.20", "W 0.00 -1.86 0.06", "W -1.61 0.93 0.07", "W 1.61 0.93 0.06", "S 0.00 0.00 -1.43", "S -1.60 2.77 1.60", "S 1.60 -2.77 1.59", "S 3.19 0.00 1.59", "S 1.60 2.77 1.60", "S -3.19 0.00 1.60", "S -1.60 -2.77 1.60"]}], "run_times": ["r²SCAN+rVV10 single point in our DFT code (48 atoms): 13 s on 4 vCPUs (AMD EPYC).", "r²SCAN+rVV10 rough relaxations of the search, up to eight in turn, in our DFT code, 15 runs (48 atoms): 45 to 2,081 s each on 4 vCPUs (AMD EPYC, Intel Xeon).", "relaxations with a learned potential, and not DFT (48 atoms): 7 s on one shared H100.", "relaxations with the learned potential PET-MAD, and not DFT (48 atoms): 54 s on 16 vCPUs (Intel Xeon).", "r²SCAN+rVV10 single point in our DFT code, 5 runs (108 atoms): 21 to 92 s each on 16 vCPUs (AMD EPYC).", "r²SCAN+rVV10 relaxation in our DFT code, 7 runs (108 atoms): 33 to 220 s each on 16 vCPUs (AMD EPYC).", "HSE06 single point in our DFT code (108 atoms): 15 s on one H200.", "HSE06 relaxation in our DFT code, 6 runs (108 atoms): 115 to 555 s each on 16 vCPUs (AMD EPYC).", "HSE06 search for a lower electronic state in our DFT code (108 atoms): 633 s on 32 vCPUs (Intel Xeon).", "screened hybrid single point in our DFT code (108 atoms): 20 s on one H200.", "screened hybrid single point with a search for a lower electronic state in our DFT code, 2 runs (108 atoms): 81 to 96 s each on one H100.", "rev-vdW-DF2 single point in our DFT code (108 atoms): 19 s on 16 vCPUs (AMD EPYC).", "rev-vdW-DF2 relaxation with a search for a lower electronic state in our DFT code, 4 runs (108 atoms): 66 to 317 s each on 16 vCPUs (AMD EPYC, Intel Xeon).", "HSE06 search for a lower electronic state in our DFT code, 3 runs (108 atoms): 28 to 32 s each on one H200.", "r²SCAN+rVV10 search for a lower electronic state in our DFT code, 4 runs (108 atoms): 199 to 723 s each on 16 vCPUs (AMD EPYC, Intel Xeon).", "screened hybrid single point with a search for a lower electronic state in our DFT code, 2 runs (108 atoms): 34 to 76 s each on one H200.", "r²SCAN+rVV10 spin–orbit single point in our DFT code (108 atoms): 9 s on one H200.", "r²SCAN+rVV10 spin–orbit single point with a search for a lower electronic state in our DFT code, 3 runs (108 atoms): 17 to 41 s each on one H200."]}